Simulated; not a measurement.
{"formula": "Ba3YAl8", "space_group": "R3m", "property": "electric field gradients and quadrupole couplings", "method": {"name": "r²SCAN", "program": "dft", "known_error": "In our tests on 74 crystals, 83 quadrupole couplings of various elements lay typically 10% from the measured ones, and within 25% four times in five, though small ones can be far off."}, "notes": ["The gradients are for atoms at rest. Vzz is the tensor's principal value of largest size. A coupling is the size of eQVzz/h, for the isotope's tabulated quadrupole moment Q (Stone, IAEA, INDC(NDS)-0833, 2021). A site's number counts its element's sites in the structure's order."], "caution": "Some of these results are doubtful; see the notes after them.", "values": {"sites": {"Ba1": {"Vzz_1e21_V_per_m2": 5.57, "asymmetry": 0.0, "isotope": "137Ba", "quadrupole_coupling_size_MHz": 31.8, "highest_NQR_line_MHz": 15.9}, "Ba2": {"Vzz_1e21_V_per_m2": null}, "Ba3": {"Vzz_1e21_V_per_m2": -3.51, "asymmetry": 0.0, "isotope": "137Ba", "quadrupole_coupling_size_MHz": 20.0, "highest_NQR_line_MHz": 10.0}, "Y": {"Vzz_1e21_V_per_m2": 0.28, "asymmetry": 0.0}, "Al1": {"Vzz_1e21_V_per_m2": 0.56, "asymmetry": 0.0, "Vzz_axis": "along c", "isotope": "27Al", "quadrupole_coupling_size_MHz": 1.99, "highest_NQR_line_MHz": 0.598}, "Al2": {"Vzz_1e21_V_per_m2": 1.22, "asymmetry": 0.0, "Vzz_axis": "along c", "isotope": "27Al", "quadrupole_coupling_size_MHz": 4.34, "highest_NQR_line_MHz": 1.3}, "Al3": {"Vzz_1e21_V_per_m2": 0.97, "asymmetry": 0.07, "Vzz_axis": "at 30° to its shortest bond (to Al)", "isotope": "27Al", "quadrupole_coupling_size_MHz": 3.45, "highest_NQR_line_MHz": 1.03}, "Al4": {"Vzz_1e21_V_per_m2": 1.02, "asymmetry": 0.0, "Vzz_axis": "at 39° to its shortest bond (to Al)", "isotope": "27Al", "quadrupole_coupling_size_MHz": 3.6, "highest_NQR_line_MHz": 1.08}}}, "structure": {"cell": {"a": 5.895, "c": 28.847}, "sites": [["Ba", "3a", 0, 0, 0], ["Ba", "3a", 0, 0, 0.1233], ["Ba", "3a", 0, 0, 0.4974], ["Y", "3a", 0, 0, 0.6234], ["Al", "3a", 0, 0, 0.3111], ["Al", "3a", 0, 0, 0.8102], ["Al", "9b", 0.166, 0.834, 0.8977], ["Al", "9b", 0.1692, 0.8308, 0.3908]], "relaxed_in": "r²SCAN", "starting_structure": "a guess, made by putting other elements into a structure that a learned potential had relaxed, and scaling its cell"}, "ground_state": {"method": "r²SCAN", "program": "dft", "energy_above_hull_meV_per_atom": 101, "magnetic_order": "none"}, "notes_on_the_results": {"notes": ["In 10²¹ V/m², Vzz comes out as −0.4 (asymmetry 0.00) at Ba2. That isn't given as a value, since it changes much with the k-points.", "By Löwdin's projections, Al2's p orbital along the axis of Vzz holds 0.61 electrons, and the two across it 0.71 each on average; Al3's p orbital along the axis of Vzz holds 0.63 electrons, and the two across it 0.74 each on average; Al4's p orbital along the axis of Vzz holds 0.63 electrons, and the two across it 0.73 each on average. These counts move charge from anions to cations, so they compare only between sites with like neighbours, and to about 0.03 electron. In our tests an imbalance of under 0.2 electron followed the gradient poorly.", "At Ba1, Ba3 and Y, a coarser mesh of k-points may change the gradient by up to a quarter, or by 0.04 × 10²¹ V/m² where it is small."]}, "run_times": {"this_property": ["r²SCAN single point with electric field gradients (12 atoms, 864 k-points): 19 s on 16 vCPUs (AMD EPYC).", "r²SCAN single point with electric field gradients (12 atoms, 338 k-points): 25 s on 4 vCPUs (AMD EPYC).", "r²SCAN single point (12 atoms, 338 k-points): 22 s on 4 vCPUs (AMD EPYC).", "Together these used 8.2 vCPU-minutes."]}}